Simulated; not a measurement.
{"formula": "SrAu5In", "space_group": "I-4m2", "property": "plasma frequency and Fermi velocity", "method": {"name": "r²SCAN", "program": "The DFT code and BoltzTraP2 26.3.1", "known_error": "In our tests on 28 metals, its plasma frequencies missed the measured ones by 13% in the median and were mostly too high, most of all in the magnets Fe and FeSn, at 1.7 and 2.6 times the measured."}, "notes": ["BoltzTraP2 interpolated the bands from 2376 irreducible k-points. The sums over the Fermi surface are at 300 K, without spin–orbit coupling. The plasma frequency is Drude's, unscreened. All electrons are taken to have one mean free path λ, which isn't calculated. Correlations that make electrons heavier are left out."], "values": {"plasma_frequency_eV": 4.54, "rms_fermi_velocity_1e5_m_per_s": 7.78, "resistivity_times_mean_free_path_1e-16_ohm_m2": 20.4, "lowest_plasma_frequency_eV": 4.31, "highest_plasma_frequency_eV": 4.66, "resistivity_times_mean_free_path_along_best_axis_1e-16_ohm_m2": 19.2, "resistivity_times_mean_free_path_along_worst_axis_1e-16_ohm_m2": 23.3}, "structure": {"cell": {"a": 7.281, "c": 5.483}, "sites": [["Sr", "2a", 0, 0, 0], ["Au", "2c", 0, 0.5, 0.25], ["Au", "8g", 0.3068, 0.3068, 0], ["In", "2d", 0, 0.5, 0.75]], "relaxed_in": "r²SCAN", "starting_structure": "a calculated one from the Materials Project"}, "ground_state": {"method": "r²SCAN", "program": "dft", "energy_above_hull_meV_per_atom": 0, "magnetic_order": "none"}, "notes_on_the_results": {"notes": ["The plasma frequency is 4.66 eV in the ab plane and 4.31 along c, with a root mean square of 4.54. On their own k-mesh, these sums have 0.27 states per eV and atom at the Fermi level.", "The resistivity times λ is 19.2 × 10⁻¹⁶ Ω m² in the ab plane and 23.3 along c, with a harmonic mean of 20.4."]}, "run_times": {"this_property": ["r²SCAN single point with band energies, 2 runs (7 atoms, 7×7×7 k-mesh): 21 s (bands at 60 k-points) and 38 s (bands at 150 k-points) on 4 vCPUs (AMD EPYC).", "r²SCAN single point with band energies, 8 runs (7 atoms, 7×7×7 k-mesh): from 16 s (bands at 320 k-points) to 36 s (bands at 1,188 k-points) on 16 vCPUs (AMD EPYC), summing to 3.1 min.", "BoltzTraP2, band interpolation and Boltzmann transport, 5 runs (7 atoms, 5 bands): from 13 s (150 irreducible k-points) to 68 s (2,376 irreducible k-points) on 4 vCPUs (AMD EPYC), summing to 2.1 min.", "Together these used 63 vCPU-minutes."]}}